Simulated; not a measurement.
{"material": "amorphous AlNdO₃ on 4H-SiC", "family": "amorphous insulators on GaN and silicon carbide", "design": {"channel": "4H-SiC", "host": "Al", "guest": "Nd", "share": 0.5, "nitrogen": 0}, "what": "band alignment of amorphous AlNdO₃ on 4H-SiC(0001)", "method": "The line-up is the mean of 10 stacks in r²SCAN, and the insulator's edges are the median of 6 vibrating cells in dielectric-dependent PBE0. All were quenched with the learned potential PET-MAD. The channel's edges are HSE06's, with spin–orbit coupling. The code is our DFT code, but for the channel's lattice and spin–orbit shift and the permittivity, which are VASP's. The interfaces are abrupt, with no interlayer. A stack has a gap if r²SCAN gives it over 0.3 eV at its one k-point. The others are averaged in, and the barriers are unsound if they are the majority. The optical permittivity is from r²SCAN in VASP.", "check_against_measurements": {"summary": "Barriers for holes were compared with 18 photoemission values from three groups, mostly of simple oxides on GaN. A change of insulator within one group's values was 0.63 eV off, against 1.03 eV for predicting no change, but among the metal oxides alone it was hardly better than predicting no change. Barriers for electrons failed the same check (1.6 eV off, no better than no change), and oxynitrides, the interface's own dipole and the other properties are unchecked.", "properties": {"barrier for holes": {"bar": "missed, with an error in a change of 0.63 eV, where 0.5 was allowed and predicting no change gives 1.03", "least_change_taken_as_resolved": "0.65 eV"}}, "failed": {"barrier for electrons": "an error in a change of 1.63 eV, against a bar of 0.50 and 1.60 for predicting no change"}}, "known_limit": "Against 12 measured cases on GaN and SiC, ten of this method's conduction edges were within about 0.8 eV, as often high as low. MgO's was about 3 eV too low, and that of an oxide of Al and Ti 1.5 eV too high. So a change in the barrier for electrons between insulators was no better than predicting none. Where our DFT code holds a lanthanide's 4f shell in the core, it uses pslibrary's PAW files with an added f projector. That projector was set by agreement with VASP, so a repeat in VASP isn't wholly independent.", "caveats": ["The learned potential treated Nd as La. DFT has Nd with its 4f shell in the core, so the edges leave out any 4f levels.", "By our own rule, a cell is partly crystallised if its cations' strongest Bragg peak is over half a perfect crystal's. Glassy ones have 0.15 to 0.4 of it, and some lie between.", "The hybrid's gaps of these glasses can miss those of real films by about 2 eV either way. Silica's is 9.9 eV against a measured 8.9 (Afanas'ev and Stesmans, 2000), and MgO's barriers on GaN are 2.3 eV for holes and 0.1 for electrons, against a measured 1.2 and 2.8 (Supardan and colleagues, 2019)."], "against_photoemission": "This very pair wasn't compared. In the check's Al₂O₃ on 4H-SiC, the insulator's conduction edge over the channel's valence edge is 0.82 eV below one group's measured value, and the barrier for holes is 0.71 eV above one group's measured value. In the check's Al₂Hf₂O₇ on 4H-SiC, the insulator's conduction edge over the channel's valence edge is 0.24 eV below one group's measured value, and the barrier for holes is 1.01 eV above one group's measured value. This design may miss by another amount.", "percent_of_stacks_with_a_gap": 100.0, "channel_gap_ev": 3.137, "values": {"electron_barrier_ev": 0.824, "hole_barrier_ev": 2.125, "insulator_gap_ev": 6.086, "density_g_cm3": 5.131, "optical_permittivity": 3.406}, "standard_errors_of_sampling": {"electron_barrier_ev": 0.119, "hole_barrier_ev": 0.104, "insulator_gap_ev": 0.098, "density_g_cm3": 0.031, "optical_permittivity": 0.013}, "partly_crystallised_but_counted_with_the_rest": {"stacks": "0 of 10", "cells_of_the_glass": "0 of 6"}, "definitions": "The barrier for holes is the channel's valence edge less the insulator's, and that for electrons is the insulator's conduction edge less the channel's. By our own rule, the glass's valence edge passes over one filled level for every 20 anions, which in oxides usually puts it 0.2 to 0.7 eV under the highest, and with nitrogen can put it further. Its conduction edge passes over up to as many empty levels that are spread over fewer than ten atoms.", "run_times": ["r²SCAN and HSE06 on the channel's crystal in our DFT code (8 atoms): 8 s on 16 vCPUs (Intel Xeon).", "melt, quench and vibrations of the glass with PET-MAD, 6 runs (105 atoms): 1,451 to 5,442 s each on 4 vCPUs (AMD EPYC, Intel Xeon).", "r²SCAN relaxation of the glass in our DFT code, 6 runs (105 atoms): 212 to 627 s each on 16 vCPUs (AMD EPYC, Intel Xeon).", "levels of the glass in our DFT code, once with HSE06 and twice with dielectric-dependent PBE0, 6 runs (105 atoms): 181 to 451 s each on 16 vCPUs (AMD EPYC).", "melt and quench of the insulator on the channel with PET-MAD, 10 runs (280 atoms): 834 to 1,718 s each on 16 vCPUs (AMD EPYC).", "r²SCAN relaxation of the stack in our DFT code, 10 runs (376 atoms): 220 to 692 s each on 16 vCPUs (AMD EPYC, Intel Xeon)."]}